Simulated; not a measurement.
{"formula": "TlAuS2", "space_group": "P4/mbm", "property": "relaxed structure and formation energy", "method": {"name": "r²SCAN+rVV10", "program": "our DFT code"}, "notes": ["A learned potential took the relaxation's first steps, and DFT finished it. No distortion of lower symmetry was looked for, except any that an order of spins or orbitals brings, so the crystal may be unstable against one.", "The values with spin–orbit coupling rest on a further run, with no atom moved. All the others leave it out. In our tests on six compounds, our DFT code and VASP differed by 0.01 eV per atom on average in the coupling's effect on the formation energy.", "The hull is built from a list of measured and predicted phases of these elements, in the same method. Most of those were relaxed by a learned potential and then loosely by DFT, which in a few left the potential's cell as it was.", "In our tests the cohesive energies of 22 transition metals missed by 0.4 eV per atom on average, and a compound carries its elements' errors in proportion.", "Without spin–orbit coupling, which lowers free atoms of Tl, Pb, Bi and Po, the cohesive energy is too high.", "The formation energy is relative to hcp Tl, fcc Au and orthorhombic S₈.", "Our list of phases has no other structure of this formula, so none was compared."], "caution": "Some of these results are doubtful; see the notes after them.", "values": {"formation_energy_eV_per_atom": -0.231, "energy_above_hull_meV_per_atom": 10, "cohesive_energy_eV_per_atom": 3.31, "band_gap_eV": 0.0, "states_at_fermi_level_per_eV_per_atom": 0.04, "unenhanced_sommerfeld_coefficient_mJ_per_K2_per_mol_of_atoms": 0.08, "density_g_per_cm3": 7.98, "volume_Å3_per_atom": 24.23, "magnetic_order": "none", "formation_energy_with_spin_orbit_eV_per_atom": -0.205, "band_gap_with_spin_orbit_eV": 0.0, "states_at_fermi_level_with_spin_orbit_per_eV_per_atom": 0.03, "dimensions_of_bonding": 3, "is_polar": false, "nearest_neighbours_Å": {"Au–S": 2.36, "Tl–S": 3.33}, "neighbours": {"Tl": "8 S at 3.33 Å and 2 Tl at 3.49 Å [TlS₈ cube]", "Au": "4 S at 2.36 Å [AuS₄ square, angles 85 to 95°]", "S": "2 Au at 2.36 Å (95° apart) and 4 Tl at 3.33 Å"}, "shortest_distances_of_other_pairs_Å": {"Au–Au": 3.49, "Tl–Au": 3.73}, "lowest_mixture_of_other_formulas": [{"formula": "Tl2Au4S3", "space_group": "Pmmn", "share_of_atoms": 0.562, "formation_energy_eV_per_atom": -0.273, "structure_is_from": "the Materials Project"}, {"formula": "Tl2S5", "space_group": "P2_12_12_1", "share_of_atoms": 0.438, "formation_energy_eV_per_atom": -0.2, "structure_is_from": "the Materials Project"}], "energy_above_that_mixture_meV_per_atom": 10}, "structure": {"cell": {"a": 7.451, "c": 3.491}, "sites": [["Tl", "2a", 0, 0, 0], ["Au", "2d", 0, 0.5, 0], ["S", "4h", 0.1512, 0.6512, 0.5]], "relaxed_in": "r²SCAN+rVV10", "before_relaxation": {"source": "a calculated one, made by putting other elements into a structure from the Materials Project or the Crystallography Open Database and relaxing it with the learned potential PET-OMat", "space_group": "P4/mbm", "cell": {"a": 7.677, "c": 3.532}, "sites": [["Tl", "2a", 0, 0, 0], ["Au", "2d", 0, 0.5, 0], ["S", "4h", 0.1467, 0.6467, 0.5]]}}, "notes_on_the_results": {"notes": ["The states at the Fermi level are averaged over about 0.1 eV. Its bands overlap so little that this average may be what gives it most of them, so they and the Sommerfeld coefficient are only rough.", "Through its 8 S, Tl shares faces with 2 Tl, edges with 4 Tl and 4 Au, and corners with 8 Tl and 8 Au. Through its 4 S, Au shares edges with 4 Tl and 2 Au, and corners with 8 Tl.", "No lower state came from starting with parallel spins.", "It has no gap, as the valence and conduction bands overlap, by at least 0.09 eV.", "With spin–orbit coupling it has no gap, as the valence and conduction bands overlap by at least 0.15 eV. Without it there is none, as they overlap by at least 0.09 eV. The two overlaps come from different k-points, so a change in them needn't all be the coupling's.", "Its bands, in r²SCAN+rVV10, touch or overlap only slightly, and that functional can close a real gap."], "on_the_method": {"known_error": "On compounds with a large volume per atom in our tests, it missed measured formation enthalpies by 0.06 eV per atom and volumes by 1.7% on average. Its competing phases and elements may have used any of our builds. Put on one zero, their energies agreed within 0.13 meV per atom in nine of ten, but about one magnetic run in fifty ended in another state."}}, "run_times": {"relaxation_and_ground_state": ["The learned potential PET-MAD, first guess at the structure, which DFT may not use (8 atoms): 20 s on 4 vCPUs (AMD EPYC).", "Our DFT code, r²SCAN+rVV10 single point, 4 runs (8 atoms): from 6 s (160 k-points, light settings) to 14 s (63 k-points, spin-polarised) on 4 vCPUs (Intel Xeon), summing to 34 s.", "Our DFT code, r²SCAN+rVV10 relaxation (8 atoms, 90 k-points, 6 steps): 10 s on 4 vCPUs (Intel Xeon).", "Our DFT code, r²SCAN+rVV10 relaxation, 2 runs (8 atoms): 5 s (192 k-points, 6 steps) and 8 s (448 k-points, 2 steps) on 16 vCPUs.", "Our DFT code, r²SCAN+rVV10 single point with band energies, 2 runs (8 atoms, 224 k-points): 13 s (bands at 138 k-points) and 20 s (bands at 398 k-points) on 16 vCPUs (Intel Xeon).", "Our DFT code, r²SCAN+rVV10 single point with band energies (8 atoms, 224 k-points, bands at 9 k-points): 12 s on 4 vCPUs (Intel Xeon).", "Our DFT code, r²SCAN+rVV10 single point with density of states (8 atoms, 108 k-points, 864-point k-mesh for the density of states): 22 s on 4 vCPUs (Intel Xeon).", "Our DFT code, r²SCAN+rVV10+SOC single point with density of states (8 atoms, 108 k-points, 864-point k-mesh for the density of states): 1.8 min on 16 vCPUs (Intel Xeon).", "Our DFT code, r²SCAN+rVV10+SOC single point with band energies (8 atoms, 108 k-points, bands at 13 k-points): 9 s on 16 vCPUs (Intel Xeon).", "Together these used 49 vCPU-minutes."]}}